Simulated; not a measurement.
{"formula": "MgAu2F8", "space_group": "P2_1/c", "property": "lattice thermal conductivity", "of": {"temperature_K": 300}, "method": {"name": "the phonons' Boltzmann equation with three-phonon, four-phonon and isotope scattering, and wave-like tunnelling between branches, on forces from r²SCAN", "program": "The DFT code, phono3py 4.13 and FourPhonon 1.3, with our own scripts for the force constants", "known_error": "In our test of r²SCAN near 300 K on 44 crystals that are bonded in three dimensions, it lay typically 13% above single crystals' measured values and 50% above polycrystals', and one in ten was off by a factor of 2."}, "notes": ["The conductivity is a mean over directions, for the perfect lattice as it is at 0 K, whether or not that survives to this temperature.", "The force constants were fitted to the forces in 70 randomly displaced supercells, with Born charges found by perturbation theory with r²SCAN.", "The strongest bonds set the cubic forces' share, which says little of a loosely held atom.", "The carriers' medians are weighted by the heat that each mode carries, and that of the free path needn't be the product of the other two. These medians follow whichever modes still carry the heat, so more scattering can raise them.", "The carriers' speed along a direction is only its part that way, and the figures that name no direction are of the mean.", "Branches are counted from the lowest at each wavevector.", "The phonons' mesh has 315 wavevectors, and a listed mode's share of the heat is that of all its equivalent wavevectors together. The modes nearest Γ also stand for the longer waves that the mesh misses, so their shares, and those of the lowest frequencies, depend on the mesh. The four-phonon rates are sampled at random, so the lifetime and share of a mode that is scattered mostly that way can be far off.", "Tunnelling between branches is in the conductivity, and is left out of the shares of the heat and of the medians.", "An element's sites are numbered in the order in which the structure lists them.", "Wavevectors q are in the reciprocal axes of the conventional cell.", "The values leave out spin–orbit coupling.", "The remaining notes are on the crystal's structure and ground state.", "In our tests on compounds of Rh, Ir, Pd, Pt or Au with oxygen or a halogen, the gap in r²SCAN was typically 30 to 50% narrower than HSE06's, which may itself be too wide.", "With spin–orbit coupling a gap in r²SCAN is usually too narrow, so it needn't be nearer the real one than the gap without."], "caution": "The crystal's structure or ground state is in some doubt; see the notes after the results.", "values": {"conductivity_W_per_m_K": 1.7, "conductivity_by_axis_W_per_m_K": {"a": 2.4, "b": 0.88, "c": 1.8}, "principal_conductivities_W_per_m_K": [0.88, 1.7, 2.6], "isotopically_pure_conductivity_W_per_m_K": 1.7, "conductivity_in_100_nm_grains_W_per_m_K": 1.4, "conductivity_by_axis_within_one_100_nm_grain_W_per_m_K": {"a": 1.9, "b": 0.74, "c": 1.4}, "frequency_below_which_heat_is_carried_in_100_nm_grains_cm-1": {"50%": 42, "90%": 195}, "percent_of_heat_by_the_lowest_three_branches_in_100_nm_grains": 56, "lattice_thermal_diffusivity_mm2_per_s": 0.71, "isochoric_heat_capacity_MJ_per_m3_K": 2.45, "heat_carriers": {"median_free_path_nm": 14, "median_speed_km_per_s": 1.5, "median_lifetime_ps": 8.4, "percent_of_heat_capacity_that_carries_half_the_heat": 1.1}, "heat_carriers_along_the_best_direction": {"median_speed_km_per_s": 1.3, "median_lifetime_ps": 7.2, "percent_of_heat_capacity_that_carries_half_the_heat": 0.9}, "heat_carriers_along_the_worst_direction": {"median_speed_km_per_s": 0.89, "median_lifetime_ps": 9.4, "percent_of_heat_capacity_that_carries_half_the_heat": 0.55}, "frequency_below_which_heat_is_carried_cm-1": {"50%": 33, "90%": 136}, "percent_of_heat_by_frequency_cm-1": {"0 to 25": 35, "25 to 50": 34, "50 to 75": 15, "75 to 100": 3, "100 to 125": 2, "125 to 150": 1, "150 to 175": 1, "175 to 200": 1, "200 to 225": 2, "225 to 250": 2, "over 250": 4}, "percent_of_heat_by_branch": {"1": 21, "2": 26, "3": 17, "4": 8, "5": 5, "6": 3, "7 to 66": 21}, "modes_that_carry_the_most_heat": [{"branch": 2, "at": "q = (1/9, 0, 0)", "equivalent_wavevectors": 2, "frequency_cm-1": 16, "speed_km_per_s": 2.5, "lifetime_ps": 52, "percent_of_heat": 3.1}, {"branch": 2, "at": "q = (1/9, 0, −1/5)", "equivalent_wavevectors": 2, "frequency_cm-1": 13, "speed_km_per_s": 1.8, "lifetime_ps": 77, "percent_of_heat": 2.6}, {"branch": 2, "at": "q = (0, 0, 1/5)", "equivalent_wavevectors": 2, "frequency_cm-1": 14, "speed_km_per_s": 2.6, "lifetime_ps": 39, "percent_of_heat": 2.4}, {"branch": 3, "at": "q = (1/9, 0, 0)", "equivalent_wavevectors": 2, "frequency_cm-1": 23, "speed_km_per_s": 2.7, "lifetime_ps": 29, "percent_of_heat": 2.1}, {"branch": 1, "at": "q = (0, 0, 1/5)", "equivalent_wavevectors": 2, "frequency_cm-1": 12, "speed_km_per_s": 1.7, "lifetime_ps": 79, "percent_of_heat": 2.1}, {"branch": 2, "at": "q = (1/9, 1/7, 0)", "equivalent_wavevectors": 4, "frequency_cm-1": 21, "speed_km_per_s": 2.1, "lifetime_ps": 22, "percent_of_heat": 1.9}, {"branch": 2, "at": "q = (0, 1/7, 0)", "equivalent_wavevectors": 2, "frequency_cm-1": 15, "speed_km_per_s": 1.7, "lifetime_ps": 44, "percent_of_heat": 1.6}, {"branch": 3, "at": "q = (0, 0, 1/5)", "equivalent_wavevectors": 2, "frequency_cm-1": 18, "speed_km_per_s": 2.8, "lifetime_ps": 23, "percent_of_heat": 1.6}], "heat_capacity_weighted_anharmonic_linewidth_percent_of_frequency": 3.4, "cubic_forces_at_classical_thermal_displacements_percent_of_harmonic": 18, "four_phonon_percent_of_heat_carrying_phonons_scattering": 16, "tunnelling_percent_of_conductivity": 17}, "structure": {"cell": {"a": 5.494, "b": 5.543, "c": 10.694, "beta": 109.55}, "sites": [["Mg", "2a", 0, 0, 0], ["Au", "4e", 0.3715, 0.206, 0.3363], ["F", "4e", 0.0739, 0.0986, 0.19], ["F", "4e", 0.1671, 0.2109, 0.4553], ["F", "4e", 0.3251, 0.6866, 0.521], ["F", "4e", 0.4287, 0.6974, 0.2788]], "relaxed_in": "r²SCAN", "starting_structure": "a measured one from the Crystallography Open Database"}, "ground_state": {"method": "r²SCAN", "program": "dft", "energy_above_hull_meV_per_atom": 0, "magnetic_order": "none"}, "notes_on_the_results": {"notes": ["The direction of the lowest principal value lies along b.", "The conductivity would be 18% higher without four-phonon scattering, and 1% lower in the relaxation-time approximation.", "Our own correction for the longest sound waves, which phono3py's mesh samples poorly, gives 11% of the conductivity.", "The grains' walls are taken to scatter every phonon. The conductivity in grains includes 0.29 W/(m K) of tunnelling, which was calculated again with the walls' scattering added to the modes' widths. The values by axis within one grain include tunnelling.", "Tunnelling isn't calculated again for the mean values without four-phonon scattering and with one isotope of each element, but is held at 0.29 W/(m K).", "By the fitted force constants, the lowest optical mode at Γ is 33 cm⁻¹, with 70% of its kinetic energy on Au and 30% on F (17% on F4); and the lowest mode of the waves that double the cell, at q = (0, 0, 1/2), is 26 cm⁻¹, moving the atoms mostly along b, with 70% of its kinetic energy on Au and 28% on F. Under 40 cm⁻¹ the fit can be off by tens of cm⁻¹, and can hide a weak instability. A mode can be low because its atoms are heavy, so these shares needn't show which atom is held most loosely.", "A separate calculation of its harmonic spectrum, by frozen waves, found no imaginary mode at its own wavevectors.", "The remaining notes are on the crystal's structure and ground state.", "Learned potentials relaxed some other structures of this formula and put them higher, and DFT didn't calculate them, so one may still be lower."]}, "run_times": {"this_property": ["Drawing of randomly displaced supercells: 2 s on 4 vCPUs (Intel Xeon).", "r²SCAN single point, 28 runs: from 17 s (66 atoms, 2 k-points) to 30 s (88 atoms, 2 k-points) on 4 vCPUs (AMD EPYC), summing to 11 min.", "r²SCAN single point, 46 runs: from 13 s (110 atoms, 2 k-points) to 45 s (110 atoms, 6 k-points) on 16 vCPUs (AMD EPYC), summing to 15 min.", "r²SCAN DFPT permittivity and Born charges with their ground state (22 atoms, 48 k-points, further k-points of its own for the field's response): 30 s on 16 vCPUs (AMD EPYC).", "phono3py and FourPhonon, phonon Boltzmann transport with three-phonon scattering and randomly sampled four-phonon processes, after a fit of force constants to given forces (22 atoms, 315 three-phonon q-points): 7.9 min on 16 vCPUs (Intel Xeon).", "Together these used 7.1 vCPU-hours."]}}